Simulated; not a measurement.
{"formula": "TlAuH2F8", "space_group": "P-1", "property": "refractive index and optical absorption", "method": {"name": "r²SCAN+rVV10 by independent particles, moved to HSE06's gap, without excitons, local fields, phonons or spin–orbit coupling", "program": "dft", "known_error": "In our tests on 54 crystals with direct gaps over 1.2 eV, it missed the refractive index measured below the gap by 3% on average, while Abbe numbers were about a quarter too high, and absorption near the edge was often only half the measured."}, "notes": ["The onsets share the error of HSE06's gap. In our one test on a compound with trivalent Cu, Ag or Au, the mixed-valent AgO, HSE06's gap was a few tenths of an eV narrower than the measured one, though it often overstates other metals' gaps between d levels.", "In our tests on five halides of Tl or Pb, HSE06's gap with the coupling was 0.4 to 1.0 eV narrower than the measured one."], "caution": "Some of these results are doubtful; see the notes after them.", "values": {"refractive_index_at_long_wavelengths": 1.72, "electronic_permittivity": 2.95, "refractive_index_at_589_nm": 1.76, "refractive_index_at_589_nm_by_polarisation": {"at 56° from b": 1.63, "at 35° from c": 1.74, "at 33° from a": 1.9}, "birefringence_at_long_wavelengths": 0.246, "birefringence_at_589_nm": 0.275, "abbe_number": null, "onset_of_direct_absorption_at_1_per_μm_eV": 3.18, "onset_above_band_gap_eV": 1.09, "onset_of_direct_absorption_at_10_per_μm_eV": 5.47, "direct_absorption_at_589_nm_per_μm": 0, "efficiency_of_an_ideal_solar_cell_0.5_μm_thick_by_direct_absorption_percent": 3.8}, "structure": {"cell": {"a": 3.843, "b": 4.59, "c": 8.053, "alpha": 98.02, "beta": 93, "gamma": 106.01}, "sites": [["Tl", "1a", 0, 0, 0], ["Au", "1b", 0, 0, 0.5], ["H", "2i", 0.5142, 0.4829, 0.7516], ["F", "2i", 0.168, 0.2066, 0.7356], ["F", "2i", 0.2549, 0.3604, 0.2395], ["F", "2i", 0.296, 0.7341, 0.5346], ["F", "2i", 0.3296, 0.7226, 0.0046]], "relaxed_in": "r²SCAN+rVV10", "starting_structure": "a calculated one from the Alexandria database"}, "ground_state": {"method": "r²SCAN+rVV10", "program": "dft", "energy_above_hull_meV_per_atom": 56, "magnetic_order": "none"}, "notes_on_the_results": {"notes": ["Every transition is moved up by 1.45 eV, which makes the least direct gap 2.39 eV, as in HSE06. The band gap in HSE06 is 2.09 eV, and without phonons nothing is absorbed between the two.", "The transition across r²SCAN+rVV10's least direct gap, at Γ, is forbidden or nearly so: its Kane energy 2|p|²/m is under 0.01 eV. No transition at that point up to 3.0 eV higher has a mean Kane energy of 1 eV.", "Direct absorption that is under 1 per μm, but can still matter in a thick piece, begins at the least direct gap of 2.39 eV.", "Some polarisation reaches 1 per μm at 3.06 eV, and at 3.61 eV all of them do, a spread of 0.56 eV. The first polarisation lies at 12° from a and the last at 32° from b, 84° apart.", "Up to 9 eV, the mean ε₂, smoothed by 0.1 eV, has peaks of 0.49 at 3.9 eV, 2.6 at 6.2 eV, 2.9 at 6.7 eV and 3.5 at 8.2 eV.", "The mean index rises by 0.0378 from 656 to 486 nm, for an Abbe number of 20.1, which doesn't count, since the crystal absorbs at or near those wavelengths.", "Sunlight (AM1.5G) offers 12.7 mA/cm² above the band gap of 2.09 eV, of which a film 500 nm thick on a mirror, with no reflection at its front, absorbs 2.4 by direct transitions. With only the radiative loss of a perfect absorber with that gap, a film's efficiency would be 3.8%. With so indirect a gap a real film also absorbs with a phonon's help, as silicon does, and could be far more efficient. That is as uncertain as the absorption near the edge.", "The shift exceeds the gap that it corrects, so the strength of the absorption near the edge is uncertain. Local fields would lower the index and the absorption most for light polarised perpendicular to its layers. In our tests on four layered semiconductors, that index less the one within the layers was 0.2 to 0.6 too high, so a large birefringence may be half the real one, and a small one many times too small or of the wrong sign. If p, d or f levels of Tl and Au form a band edge, spin–orbit coupling mixes them, which can brighten a weak or forbidden transition, though not one that parity forbids, and can shrink the spread between polarisations.", "Spin–orbit coupling, which is left out, narrows the least direct gap by 0.10 eV, and may move the onsets by as much.", "In hindsight, the test on AgO probably shows no error of HSE06's.", "The remaining notes are on the crystal's structure and ground state.", "In our tests on compounds of Rh, Ir, Pd, Pt or Au with oxygen or a halogen, so narrow a gap in r²SCAN+rVV10 was typically 45 to 65% narrower than HSE06's, which may itself be too wide."]}, "run_times": {"this_property": ["HSE06 single point with band energies (12 atoms, 126 k-points, bands at 3 k-points): 19 s on 16 vCPUs (Intel Xeon).", "r²SCAN+rVV10 single point with independent-particle optics (12 atoms, 252 k-points, 77 bands, k·p interpolation between the k-points): 26 s on 16 vCPUs (Intel Xeon).", "r²SCAN+rVV10 single point with independent-particle optics (12 atoms, 252 k-points, 1 k-point for the optics, 16 empty bands): 21 s on 16 vCPUs (Intel Xeon).", "Together these used 18 vCPU-minutes."]}}